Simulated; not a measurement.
{"formula": "TiRuIr6", "space_group": "P4/mmm", "property": "relaxed structure and formation energy", "method": {"name": "r²SCAN", "program": "dft", "known_error": "On alloys and other crystals with few anions or none in our tests, it missed measured formation enthalpies by 0.05 eV per atom and volumes by 1.5% on average. Its competing phases and elements may have used any of our builds. Put on one zero, their energies agreed within 0.13 meV per atom in nine of ten, but about one magnetic run in fifty ended in another state."}, "notes": ["A learned potential took the relaxation's first steps, and DFT finished it. No distortion of lower symmetry was looked for, except any that an order of spins or orbitals brings, so the crystal may be unstable against one.", "The values with spin–orbit coupling rest on a further run, with no atom moved. All the others leave it out.", "The hull is built from a list of measured and predicted phases of these elements, in the same method. Most of those were relaxed by a learned potential and then loosely by DFT, which in a few left the potential's cell as it was.", "In our tests the cohesive energies of 22 transition metals missed by 0.4 eV per atom on average, and a compound carries its elements' errors in proportion.", "The states at the Fermi level are averaged over about 0.1 eV.", "A label such as Ir1 counts that element's sites, in the structure's order.", "The formation energy is relative to ω-Ti (lower in r²SCAN than its usual form), hcp Ru and fcc Ir.", "Our list of phases has no other structure of this formula, so none was compared."], "values": {"formation_energy_eV_per_atom": -0.375, "energy_above_hull_meV_per_atom": 39, "cohesive_energy_eV_per_atom": 7.09, "band_gap_eV": 0.0, "states_at_fermi_level_per_eV_per_atom": 0.79, "unenhanced_sommerfeld_coefficient_mJ_per_K2_per_mol_of_atoms": 1.86, "density_g_per_cm3": 19.06, "volume_Å3_per_atom": 14.18, "magnetic_order": "none", "formation_energy_with_spin_orbit_eV_per_atom": -0.376, "band_gap_with_spin_orbit_eV": 0.0, "states_at_fermi_level_with_spin_orbit_per_eV_per_atom": 0.78, "dimensions_of_bonding": 3, "is_polar": false, "nearest_neighbours_Å": {"Ir–Ir": 2.68, "Ru–Ir": 2.7, "Ti–Ir": 2.72}, "neighbours": {"Ti": "12 Ir (4 at 2.72 and 8 at 2.74 Å) [cuboctahedron]", "Ru": "12 Ir (8 at 2.70 and 4 at 2.72 Å) [cuboctahedron]", "Ir1": "2 Ti at 2.72 Å, 2 Ru at 2.72 Å and 8 Ir at 2.72 Å [cuboctahedron]", "Ir2": "8 Ir (2 at 2.68, 4 at 2.72 and 2 at 2.76 Å), 2 Ru at 2.70 Å and 2 Ti at 2.74 Å [cuboctahedron]"}, "shortest_distances_of_other_pairs_Å": {"Ti–Ru": 3.84, "Ti–Ti": 3.84, "Ru–Ru": 3.84}, "lowest_mixture_of_other_formulas": [{"formula": "TiIr7", "space_group": "Fm-3m", "share_of_atoms": 0.5, "formation_energy_eV_per_atom": -0.409, "structure_is_from": "Alexandria"}, {"formula": "RuIr", "space_group": "Pmma", "share_of_atoms": 0.25, "formation_energy_eV_per_atom": -0.052, "structure_is_from": "our own calculations"}, {"formula": "TiIr3", "space_group": "Pm-3m", "share_of_atoms": 0.25, "formation_energy_eV_per_atom": -0.782, "structure_is_from": "the Materials Project"}], "energy_above_that_mixture_meV_per_atom": 39}, "structure": {"cell": {"a": 5.433, "c": 3.845}, "sites": [["Ti", "1a", 0, 0, 0], ["Ru", "1c", 0.5, 0.5, 0], ["Ir", "2f", 0, 0.5, 0], ["Ir", "4k", 0.2538, 0.2538, 0.5]], "relaxed_in": "r²SCAN", "before_relaxation": {"source": "a calculated one from the Alexandria database", "space_group": "P4/mmm", "cell": {"a": 5.469, "c": 3.876}, "sites": [["Ti", "1a", 0, 0, 0], ["Ru", "1c", 0.5, 0.5, 0], ["Ir", "2f", 0, 0.5, 0], ["Ir", "4k", 0.253, 0.253, 0.5]]}}, "notes_on_the_results": {"notes": ["No lower state came from starting with parallel or opposed spins. The first, coarse run had moments, which died in the relaxation."]}, "run_times": {"relaxation_and_ground_state": ["The learned potential PET-MAD, first guess at the structure, which DFT may not use (8 atoms): 15 s on 4 vCPUs (AMD EPYC).", "r²SCAN single point, 18 runs: from 7 s (8 atoms, 300 k-points, light settings) to 30 s (8 atoms, 300 k-points, spin-polarised, light settings) on 4 vCPUs (AMD EPYC), summing to 5.0 min.", "r²SCAN single point (16 atoms, 160 k-points, spin-polarised, light settings): 19 s on 16 vCPUs (AMD EPYC).", "r²SCAN relaxation, 3 runs (8 atoms): from 9 s (784 k-points, 3 steps) to 13 s (320 k-points, spin-polarised, 5 steps) on 16 vCPUs (AMD EPYC), summing to 33 s.", "r²SCAN single point with band energies (8 atoms, 350 k-points, bands at 198 k-points): 15 s on 4 vCPUs (AMD EPYC).", "r²SCAN single point with density of states (8 atoms, 250 k-points, 2,000-point k-mesh for the density of states): 19 s on 4 vCPUs (AMD EPYC).", "r²SCAN+SOC single point with density of states (8 atoms, 250 k-points, 2,000-point k-mesh for the density of states): 19 s on 16 vCPUs (AMD EPYC).", "Together these used 42 vCPU-minutes."]}}